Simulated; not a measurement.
{"formula": "K3In2RhO6", "space_group": "C2/m", "property": "orbital make-up of the electronic states", "method": {"name": "r²SCAN, with Löwdin's projections of the states", "program": "our DFT code", "known_error": "In our tests on 61 crystals, our DFT code and VASP agreed within 0.05 eV on a centre and 1 point on a share nine times in ten, but another choice of orbitals often changes a share by 10 to 60% of itself, and typically moves a centre by 0.1 eV, or by 0.3 for an early metal's d and 0.7 for a metal's p."}, "notes": ["Our DFT code projects the states on free atoms' orbitals, made orthogonal by Löwdin's method, and our own script averages over energy, so counts and shares are approximate.", "A shell's centre is the mean energy of the middle 80% of its filled states, over all its element's atoms, and its marks are the means around their 10% and 90% points. Its count includes its share of the bonds, so a formally empty shell has one too.", "What a shell has below the lowest energy that is counted, as in the 2s bands of N, O and F, is left out, so its count can be short.", "Energies are from the valence-band top, and states are counted down to −12 eV, or −17 for K 3p and In 5s. A shell may have gaps between its marks, so its centre is a mean and needn't be a level. Weight in a distant band can pull a mark far out, and the centre too.", "The shares of the highest filled and the lowest empty state are means over any states that are degenerate with them. Those within 0.3 eV can differ, since a flatter band nearby can outweigh that state.", "The rest of the states lies in shells that aren't named, such as most elements' outer s, or in no orbital, as between the atoms. At the lowest empty state it is so large that the named shells are a poor description. Most metals' empty p shells aren't projected on, so their neighbours' counts and shares take in part of that weight.", "These states are calculated without spin–orbit coupling, which would split In 5p.", "The remaining notes are on the crystal's structure and ground state.", "The gap of an oxide of Zn, Cd, In or tetravalent Sn in r²SCAN is often half the real one."], "structure": {"cell": {"a": 5.66, "b": 9.802, "c": 6.278, "beta": 107.47}, "sites": [["K", "2a", 0, 0, 0], ["K", "4g", 0, 0.3356, 0], ["In", "4h", 0, 0.1668, 0.5], ["Rh", "2d", 0, 0.5, 0.5], ["O", "4i", 0.241, 0, 0.6808], ["O", "8j", 0.22, 0.3404, 0.6814]], "relaxed_in": "r²SCAN", "starting_structure": "a calculated one from the Alexandria database"}, "values": {"filled_shells": {"K 3p": {"electrons_per_atom": 5.9, "centre_eV": -13.68, "lower_mark_eV": -14.3, "upper_mark_eV": -13.3}, "In 5s": {"electrons_per_atom": 0.6, "centre_eV": -5.47, "lower_mark_eV": -6.2, "upper_mark_eV": -1.8}, "In 5p": {"electrons_per_atom": 0.7, "centre_eV": -4.02, "lower_mark_eV": -5.0, "upper_mark_eV": -1.9}, "Rh 4d": {"electrons_per_atom": 7.3, "centre_eV": -1.8, "lower_mark_eV": -4.9, "upper_mark_eV": -0.1}, "O 2p": {"electrons_per_atom": 5.0, "centre_eV": -3.11, "lower_mark_eV": -5.2, "upper_mark_eV": -1.6}}, "shares_within_0.3_eV_of_the_valence_band_top_percent": {"Rh 4d": 67, "O 2p": 29, "In 5p": 2, "In 5s": 1, "the rest": 2}, "shares_within_0.3_eV_of_the_conduction_band_bottom_percent": {"Rh 4d": 35, "O 2p": 22, "In 5s": 6, "In 5p": 4, "the rest": 33}, "shares_of_the_highest_filled_state_percent": {"Rh 4d": 61, "O 2p": 37, "In 5p": 1, "the rest": 2}, "shares_of_the_lowest_empty_state_percent": {"In 5s": 13, "O 2p": 12, "Rh 4d": 4, "the rest": 71}}, "ground_state": {"method": "r²SCAN", "program": "our DFT code", "energy_above_hull_meV_per_atom": 13, "magnetic_order": "none"}, "notes_on_the_results": {"notes": ["The highest energy at which K 3p holds most of the states is −13.26 eV, with no empty range between that and the next filled states."]}, "run_times": {"this_property": ["Our DFT code, r²SCAN single point with density of states (12 atoms, 180 k-points, 1,440-point k-mesh for the density of states): 71 s on 16 vCPUs (Intel Xeon)."]}}